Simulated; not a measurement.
{"formula": "Cs(NH3)NH2", "space_group": "Pnma", "property": "point defect", "of": {"defect": "O on N's site", "site": ["N", "4c", 0.4945, 0.25, 0.7398]}, "method": {"name": "r²SCAN supercell at one k-point, searched from several starting structures in PBEsol, corrected for its size, and set against HSE06's band edges", "program": "VASP 6.6.1, with our DFT code for the band edges and the permittivity, and pydefect 0.10.1 for the correction"}, "notes": ["The remaining notes are on the crystal's structure and ground state.", "The gap in r²SCAN is typically 20 to 30% too narrow, by our tests."], "caution": "Some of these results are doubtful; see the notes after them.", "values": {"host_band_gap_eV": 3.93, "stable_charges": [1, -1], "transition_levels": [{"charges": "+1/-1", "above_valence_band_eV": 3.2, "below_conduction_band_eV": 0.72}], "formation_energy_with_fermi_level_at_valence_band_top_eV": {"+1": -1.99, "-1": 4.42}, "formation_energy_with_fermi_level_in_mid_gap_eV": -0.03, "growth_for_these_energies": {"chemical_potentials_from_elements_at_0_K_eV": {"O": -3.64, "N": -0.85}, "in_equilibrium_with": ["solid Cs₃(NH₃)₂(NH₂)₃ (structure by analogy)", "solid Cs₃(NH₃)₄H₃ (structure by analogy)", "solid Cs(NH₃)OH from the Materials Project"]}}, "structure": {"cell": {"a": 7.167, "b": 5.336, "c": 9.915}, "sites": [["Cs", "4c", 0.2205, 0.25, 0.071], ["N", "4c", 0.1426, 0.25, 0.376], ["N", "4c", 0.4945, 0.25, 0.7398], ["H", "4c", 0.1252, 0.25, 0.4784], ["H", "4c", 0.1362, 0.25, 0.756], ["H", "4c", 0.2849, 0.25, 0.3667], ["H", "8d", 0.0488, 0.5933, 0.2928]], "relaxed_in": "r²SCAN", "starting_structure": "a calculated one from the Materials Project"}, "ground_state": {"method": "r²SCAN", "program": "our DFT code", "energy_above_hull_meV_per_atom": 0, "magnetic_order": "none"}, "notes_on_the_results": {"notes": ["Charges from +1 to −1 were calculated, in a supercell of 128 atoms whose images lie 12.2 Å apart. There, at one mean-value k-point, away from Γ, VASP relaxed ten defect structures with PBEsol, and then, with r²SCAN, the best at each charge that the defect held. A relaxation stops, often at its first step in the second functional, once it is predicted to gain under 4 meV more in the first or 8 meV in the second, and that gain is counted. One that runs out of steps may have up to 50 meV left. The size correction (after Kumagai and Oba) uses a static permittivity of 5.5 to 9.7 by axis. Of two sites it is on the one that is lowest at a charge of +1, by 0.51 eV in PBEsol. Its other charges were started only there, and on another site its levels may differ.", "Aligned by the mean electrostatic potential, HSE06's valence-band top lies 0.62 eV below r²SCAN's, and its conduction-band bottom 0.17 eV above r²SCAN's, whose gap is 3.14 eV with the supercell's settings. Unless it is said below, a deep level stays put while those edges move, so its depth changes by that edge's shift.", "The level (+1/−1) takes more than one electron at once (negative U), and there the charge 0 lies 0.61 eV higher by a hydrogen-like estimate.", "At a charge of +1, it has 1 H at 0.97 Å, where N had 3 H at 1.03 Å (of which 2 H are now 1.75 Å away), and lies 0.7 Å off the site, and 2 H atoms have moved 1.1 Å away from the defect's site. At a charge of −1, it has 2 H at 1.02 to 1.07 Å, where N had 3 H at 1.03 Å (of which 1 H is now 2.31 Å away), and lies 1.0 Å off the site, and 2 H atoms have moved 1.1 to 1.2 Å off their sites.", "By these energies the crystal can't form from H₂ and N₂ at 1000 K and 1 bar (−0.71 eV for H and −1.03 eV for N), so the growth that needs the least of those gases is taken, whether or not it is the best.", "With the Fermi level less than 1.99 eV above the valence-band top its energy is below zero, so it would form until it had pushed the Fermi level back.", "Only the nearest neighbours are listed, so longer bonds may be left out. HSE06 often makes so wide a gap too narrow, by a few tenths of an eV or, in the widest, by over 2 eV, so levels may lie further from one edge or both than is given, and one just inside the true gap may be missed. The edges' error also passes into the formation energies of charged states, and of those with a shallow or localised carrier.", "The remaining notes are on the crystal's structure and ground state.", "Learned potentials relaxed some other structures of this formula and put them higher, and DFT didn't calculate them, so one may still be lower."], "on_the_method": {"known_error": "Twenty donors' levels were 0.15 eV from measured ones on average, but the seven deeper than 0.1 eV were 0.4 off and the worst 1.4; formation energies were 0.5 eV off for Schottky and Frenkel pairs, nearly all in halides, and a like calculation of neutral oxygen vacancies was 0.8 eV off."}}, "run_times": {"this_property": ["Our DFT code, r²SCAN single point (32 atoms, 36 k-points): 10 s on 4 vCPUs (Intel Xeon).", "Our DFT code, HSE06 single point with band energies (32 atoms, 18 k-points, bands at 2 k-points): 38 s on 16 vCPUs (AMD EPYC).", "Our DFT code, r²SCAN single point with band energies (32 atoms, 64 k-points, bands at 4 k-points): 4 s on 16 vCPUs (AMD EPYC).", "Our DFT code, r²SCAN DFPT Γ-point phonons, permittivity and Born charges with their ground state (32 atoms, 36 k-points, further k-points of its own for the field's response): 45 s on 16 vCPUs (AMD EPYC).", "pydefect, finite-size charge corrections, 9 runs: 2 to 3 s each on 4 vCPUs, summing to 19 s.", "Its runs, timed or not, include those on the perfect crystal, and any on an element, but not those behind its hull of competing phases."]}}